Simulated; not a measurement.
{"defect": "a dangling bond on O, backed by two Hf", "passivant": "H", "place": "1.5 Å into the amorphous HfO₂ from interface 2, monolayer WS₂ over amorphous HfO₂", "stack": "amorphous HfO₂ on monolayer WS₂", "series": ["one dangling bond's passivants (at H197, a dangling bond on O, backed by two Hf) in a stack of amorphous HfO₂ on monolayer WS₂, by the passivant", "H on the dangling bonds in a stack of amorphous HfO₂ on monolayer WS₂", "H, at the dangling bond that H197 leaves in a stack of amorphous HfO₂ on monolayer MoS₂, and in stacks of the same bonding, by the sheet's metal"], "model": "The clean cell has 198 atoms and is 12.7 × 11.0 Å in the plane. It repeats 6 Å of monolayer WS₂ and 13 Å of amorphous HfO₂, with no vacuum. The periodic stack alternates unstrained monolayer WS₂ with amorphous HfO₂, whose outermost O atoms are 11 Å apart, across van der Waals gaps. One S atom has a weak bond of 2.9 Å to an exposed Hf. The oxide's faces have 2.9 hydroxyl groups per nm². The oxide was melted and quenched alone, between flat walls, on the learned potential NEP89, and then annealed on the learned potential PET-MAD, while a restraint kept the film from polarising along the normal. This one was chosen from 8 that r²SCAN+rVV10 relaxed, by their energies, gaps, built-in fields and odd coordinations. It was made with Mo, of which W then replaced all. r²SCAN+rVV10 aged it by keeping whichever of 294 local disturbances lowered it without ordering the glass further, and relaxed its atoms and its period. It is one model of many possible local structures.", "method": "Plane-wave PAW DFT in our DFT code, with waves that fade out about a cutoff of 510 eV and end at 561, the one k-point (¼, ¼, ¼) and 0.01 eV of Gaussian smearing. The meta-GGA r²SCAN and the screened hybrid HSE06 each relaxed all the atoms, at a fixed lattice. In this stack r²SCAN has rVV10 and HSE06 has D3(BJ), and the others have no dispersion. In the model that corrects for periodic images, the sheet has its bulk crystal's permittivities over one layer's spacing, and a further 0.6 Å of vacuum, with smoothed edges, parts it from the insulator on each side. That width was fitted to the far atoms' potentials in 58 charged states of such stacks with glasses, and in five with h-BN. The learned potential PET-MAD, which knows no charge, relaxed 9 starts of the bare defect and 13 with the passivant, and proposed their forms. Rough neutral single points, and then the relaxed states' orbitals, suggested which charges could be stable with the Fermi level between about -1.3 and 3.7 eV on HSE06's scale below. No charge past ±4 was tried, nor past ±2 in a cell that differs from the clean one only by an O atom or an added H. r²SCAN relaxed the likeliest forms, and any that were built by rule, with the charge +1, 0 or −1 when bare and 0 with the passivant. In each charge that the passivated one held, it also relaxed any new form among the lowest two that another learned potential found from those forms and 32 or more distortions. HSE06 relaxed the lowest of them, and further starts. Each charge's lowest state was then solved again with a free spin and a search for lower electronic states. A charge counts only if it stays at the defect, and its periodic images are removed by this study's own solution of Komsa and Pasquarello's model for layered dielectrics. The single points are only of the charges that HSE06 holds. So small a cell can't show a shallow level. A layer's band edges are calculated apart, in the same functional on a k-mesh, and lined up by the potential at its inner atoms. They are the bulk material's, and lack a thin layer's confinement, though a monolayer's are those of the lone sheet. A crystal's have r²SCAN's shift from spin–orbit coupling, which nothing else has, and a glass's lie in the tails of its bands. No energy has vibrations or temperature.", "known_errors": "Against 10 measured activation energies of H₂'s reaction with dangling bonds and of the H's loss, with zero-point terms, HSE06 was 0.35 eV off on average (16% of their size). That missed our marks, but beat predicting no change between like cases. The others' mean misses were: HISS 0.36 eV (17%), r²SCAN 0.39 eV (18%). At the Si and Ge of a channel, its barriers counted from H₂ in the gas were on average 0.33 eV too low (21%), and its energies to free an H atom 0.48 eV too high (18%). Some of the measured barriers count from H₂ dissolved in the oxide, which could move that first error by 0.1 eV (6%) either way. Those are all in Si, SiGe, SiC or SiO₂, and no other material's, passivant's or step's energy was checked. r²SCAN's anharmonic X–H stretches were on average 2.6% from 12 measured ones, some of them on free surfaces. That failed our check, as it did no better between like cases than predicting no change. Against 10 measured levels of dangling bonds at Si and SiC under SiO₂, HSE06 was 0.58 eV off on average (28% of the gap). That failed our check, as it did no better between like cases than predicting no change. On Si its +1/0 levels were on average 0.31 eV too low (28%), and its 0/−1 levels 0.13 eV too high (12%). On SiC those of a C adatom over a second-layer C, which may not be the measured centre, were 2.01 eV too high (62%). Against 46 measured levels of main-group defects in bulk crystals, placed in the middle of such stacks' channels, HSE06 gave a value for 43, and was 0.13 eV off on average (7% of the gap). That missed our marks, but beat predicting no change between like cases. Against 24 measured levels of transition metals placed likewise, HSE06 was 0.18 eV off on average (13% of the gap). That passed our check. Against 9 measured levels in insulators, which are less surely assigned, HSE06 gave a value for 7, and was 0.54 eV off on average (8% of the insulator's calculated gap), mostly too low. That missed our marks, but beat predicting no change between like cases. Against 36 measured valence offsets at insulators, HSE06 was 0.73 eV off on average (36% of their size), mostly too low. That missed our marks, but beat predicting no change between like cases. HSE06's isotropic hyperfine couplings were a median of 22% from 9 measured ones. That missed our marks, but beat predicting no change between like cases. A 4×4 k-mesh moved r²SCAN's formation energies of seven defects by up to 0.03 eV (about 1%) in a stack on Si that is 12 Å wide, and a Si vacancy's by 0.18 eV (about 5%) in one of 11 Å. The search for forms had one round unless the method says two, and it can miss a lower one, above all in a glass. After one round, a harder search put some charge over 0.1 eV lower in r²SCAN in 18 of 70 random defects, by 0.55 eV on average (19% of those formation energies) and up to 1.3. After two, a third round did so in 8 of 50 others, by 0.47 eV on average (23% of those formation energies) and up to 1.0. A state with fewer than two unpaired electrons had our DFT code's light search for lower electronic states, and its standard one lowered none of 180 such states. In 139 defects, VASP's r²SCAN levels on the same structures differed by 0.02 eV on average (0.8% of the first layer's HSE06 gap). In 73 cases drawn at random, a wider search from another seed found a passivated form over 0.1 eV lower in r²SCAN for 21, by up to 3.44 eV (74% of its binding energy). In 69 cases, VASP's r²SCAN binding energy on the same structures differed by 0.03 eV on average (0.5%).", "notes": ["The passivated site is the clean stack's own, which was built round this H.", "In each charge the search preferred forms in which the passivant stays as a cap on that atom. One with other bonds can be lower.", "The lone interstitial: In HSE06's charge +1 it brings the new bonds Hf80–O147 and O187–H199.", "Bare: The defect may have further levels in its own layer's wider gap, since a charge whose orbital lies in the bands of monolayer WS₂ can't be kept on it here.", "With the passivant: No other charge was run, as no form had an orbital at the defect that could take one in that range. This cell can't show a shallow level.", "With the passivant: The defect may have further levels in its own layer's wider gap, since a charge whose orbital lies in the bands of monolayer WS₂ can't be kept on it here."], "conventions": "Edges, levels and orbitals count from each functional's own valence edge of monolayer WS₂, where that layer comes nearest to the bare defect, though a lone interstitial inside that layer counts from the edge at its own place. A built-in field makes that edge vary with depth, which moves any energy that changes the charge. A binding energy is what it takes to remove the passivant, and a reaction energy is negative where passivation gives energy off. An energy at an edge or at mid-gap has the Fermi level there in monolayer WS₂, and each defect in its lowest held charge. Atoms keep their numbers in the clean stack, added ones follow those, and z runs across the layers. Each near atom is at its periodic image nearest the defect, so a bond may cross the cell's edge. An IAO charge is an atom's charge in our DFT code's intrinsic atomic orbitals.", "band_edges_eV": {"HSE06": {"monolayer WS₂": {"valence": 0.0, "conduction": 2.07}, "amorphous HfO₂": {"valence": -1.34, "conduction": 4.22}}, "HISS": {"monolayer WS₂": {"valence": 0.0, "conduction": 2.15}, "amorphous HfO₂": {"valence": -1.78, "conduction": 4.58}}, "TASK": {"monolayer WS₂": {"valence": 0.0, "conduction": 1.78}, "amorphous HfO₂": {"valence": -0.77, "conduction": 4.55}}, "r²SCAN": {"monolayer WS₂": {"valence": 0.0, "conduction": 1.71}, "amorphous HfO₂": {"valence": -0.86, "conduction": 3.56}}}, "binding_energy_eV": {"against a free H atom": {"with both in charge 0": {"HSE06": 5.1, "HISS": 5.12, "r²SCAN": 4.95}, "at the valence edge": {"HSE06": 4.95, "HISS": 4.95, "r²SCAN": 4.8}, "at mid-gap": {"HSE06": 4.13, "HISS": 4.23, "r²SCAN": 3.94}, "at the conduction edge": {"HSE06": 3.09, "HISS": 3.16, "r²SCAN": 3.08}}, "against interstitial H, as found at one place 5.6 Å into the amorphous HfO₂": {"at the valence edge, where HSE06 gives that the charge +1": {"HSE06": 0.47, "r²SCAN": 0.63}, "at mid-gap, where HSE06 gives that the charge +1": {"HSE06": 0.68, "r²SCAN": 0.63}, "at the conduction edge, where HSE06 gives that the charge +1": {"HSE06": 0.68, "r²SCAN": 0.63}}}, "reaction_energy_at_mid-gap_eV": {"exchanging atoms with H₂ molecules": {"HSE06": -1.86, "HISS": -1.97, "r²SCAN": -1.61}}, "effect on the gap of monolayer WS₂": {"bare, it has a deep level in the gap; with the passivant, it is neutral across the gap": ["HSE06", "HISS"], "bare, it has the charge −1 across the gap, as a fixed charge or an ionised acceptor; with the passivant, it is neutral across the gap": ["r²SCAN"]}, "lowest_held_charges_as_the_Fermi_level_rises_through_that_gap": {"bare": {"HSE06": ["+1", "−1"], "HISS": ["+1", "0", "−1"], "TASK": ["−1"], "r²SCAN": ["−1"]}, "passivated": {"HSE06": ["0"], "HISS": ["0"], "r²SCAN": ["0"]}}, "charge_transition_levels_eV": {"bare": {"+1/0, which are never the lowest together in HSE06": {"HSE06": 0.15, "HISS": 0.17, "TASK": -0.25}, "+1/−1": {"HSE06": 0.11, "HISS": 0.18, "TASK": -0.24}, "0/−1, which are never the lowest together in HSE06": {"HSE06": 0.06, "HISS": 0.19, "TASK": -0.22, "r²SCAN": -0.15}}, "passivated": "No deep level was found."}, "agreement_of_the_functionals": {"spread_of_the_binding_energy_at_mid-gap": "0.29 eV, or 7% of HSE06's binding energy", "all_give_the_reaction_with_the_elements_one_sign": true, "all_give_one_effect_on_the_gap": false}, "bare_at_mid-gap_in_HSE06": [{"charge": "−1", "net_spin_moment_mu_B": 0, "atoms": [{"atom": "O109", "bonds_angstrom": {"Hf49": 1.936, "Hf87": 2.062}, "bond_angles_degrees": [100.3], "iao_charge": -0.77, "iao_charge_in_the_clean_stack": -0.78}], "largest_move_of_a_host_atom_angstrom": {"within 5 Å": 0.29, "beyond": 0.07}, "localised_orbitals": [{"eV": -1.11, "spin": "both", "filling": 1.0, "share_on_the_near_atoms": 0.45, "largest_shares": {"O109": 0.22, "O156": 0.08, "O152": 0.08, "O146": 0.06}}], "included_correction_for_periodic_images_eV": 0.06}], "passivated_in_HSE06": [{"charge": "0", "net_spin_moment_mu_B": 0, "atoms": [{"atom": "O109", "bonds_angstrom": {"H197": 0.965, "Hf49": 2.177, "Hf87": 2.18}, "bond_angles_degrees": [96.0, 110.6, 111.9], "iao_charge": -0.78, "iao_charge_in_the_clean_stack": -0.78}, {"atom": "H197", "bonds_angstrom": {"O109": 0.965}, "iao_charge": 0.38, "iao_charge_in_the_clean_stack": 0.38}], "distances_across_the_defect_angstrom": {"O109–H197": 0.96}, "largest_move_of_a_host_atom_angstrom": {"within 5 Å": 0.03, "beyond": 0.03}, "included_correction_for_periodic_images_eV": 0.0, "near_atoms_angstrom": {"O109": [-0.09, -0.44, -0.18], "H197": [0.09, 0.44, 0.18], "Hf87": [-1.84, -0.39, -1.47], "Hf49": [1.33, -0.99, -1.74], "O115": [-0.03, 0.41, -2.65], "O131": [2.35, 0.62, -1.15], "O114": [0.07, 2.66, -0.4], "S40": [0.32, -0.29, 2.86], "O152": [-0.5, -2.09, -1.96], "O154": [-2.39, 1.62, -1.02], "H195": [0.09, -3.03, 0.74], "O181": [-2.67, -1.99, -0.52], "Hf62": [2.01, 2.64, -0.81], "O189": [3.27, -1.37, -0.05], "H196": [3.17, -1.5, 0.9], "O101": [-0.07, -3.81, 0.2], "S8": [-1.27, 2.45, 2.86], "Hf57": [-1.5, 3.54, -1.22], "O96": [2.12, -2.95, -1.83]}}], "hydrogen's_vibrations_in_r²SCAN": {"charge": "0", "stretches_with_only_that_bond's_atoms_moving_per_cm": [{"bond": "O109–H197", "length_angstrom": 0.969, "with_H": {"harmonic": 3688, "anharmonic_fundamental": 3504}, "with_D": {"harmonic": 2685, "anharmonic_fundamental": 2587}}], "harmonic_modes_of_its_H_with_all_other_atoms_held_per_cm": [601, 866, 3585], "their_zero_point_energy_eV": {"H": 0.313, "D": 0.222}}, "run_times": ["r²SCAN relaxation in our DFT code, 42 runs (197 to 199 atoms): 143 to 2,231 s each on 16 vCPUs (AMD EPYC, AMD EPYC 9755, AMD EPYC 9R45, Intel Xeon).", "search of the defect's forms with the learned potential PET-MAD, 4 runs (197 to 199 atoms): 85 to 330 s each on 16 vCPUs (AMD EPYC, Intel Xeon).", "r²SCAN single point with a search for lower states in our DFT code, 6 runs (198 to 199 atoms): 217 to 680 s each on 16 vCPUs (AMD EPYC, Intel Xeon, Intel Xeon 6975P-C).", "r²SCAN rough single points on the proposed forms in our DFT code, 9 runs (197 to 199 atoms): 60 to 229 s each on 16 vCPUs (AMD EPYC, Intel Xeon).", "r²SCAN relaxation in our DFT code, 2 runs (197 to 198 atoms): 15 to 22 s each on one H100.", "r²SCAN single point with a search for lower states in our DFT code, 3 runs (197 to 198 atoms): 16 s each on one H100.", "HSE06 relaxation in our DFT code, 3 runs (198 to 199 atoms): 903 to 1,190 s each on 16 vCPUs (AMD EPYC, Intel Xeon).", "HSE06 single point with a search for lower states in our DFT code (198 atoms): 57 s on one H200.", "HSE06 relaxation in our DFT code, 4 runs (197 to 198 atoms): 28 to 40 s each on one H100.", "HSE06 single point with a search for lower states in our DFT code, 4 runs (197 to 198 atoms): 54 to 55 s each on one H100.", "HISS single point with a search for lower states in our DFT code, 5 runs (197 to 198 atoms): 72 to 91 s each on one H100.", "TASK single point with a search for lower states in our DFT code, 3 runs (197 atoms): 16 to 25 s each on one H100.", "TASK single point with a search for lower states in our DFT code (198 atoms): 602 s on 16 vCPUs (AMD EPYC).", "relaxations with a learned potential, and not DFT, 7 runs (198 to 199 atoms): 5 to 16 s each on one shared H100.", "r²SCAN displacements of hydrogen in our DFT code (198 atoms): 985 s on 16 vCPUs (AMD EPYC 9755).", "HSE06 relaxation in our DFT code (199 atoms): 1,701 s on 32 vCPUs (Intel Xeon).", "HSE06 single point with a search for lower states in our DFT code, 3 runs (199 atoms): 1,543 to 4,589 s each on 32 vCPUs (Intel Xeon)."]}